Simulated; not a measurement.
{"formula": "SrRhPdP2", "space_group": "I-4m2", "property": "plasma frequency and Fermi velocity", "method": {"name": "r²SCAN", "program": "The DFT code and BoltzTraP2 26.3.1", "known_error": "In our tests on 28 metals, its plasma frequencies missed the measured ones by 13% in the median and were mostly too high, most of all in the magnets Fe and FeSn, at 1.7 and 2.6 times the measured."}, "notes": ["BoltzTraP2 interpolated the bands from 264 irreducible k-points. The sums over the Fermi surface are at 300 K, without spin–orbit coupling. The plasma frequency is Drude's, unscreened. All electrons are taken to have one mean free path λ, which isn't calculated. Correlations that make electrons heavier are left out."], "values": {"plasma_frequency_eV": 3.62, "rms_fermi_velocity_1e5_m_per_s": 3.61, "resistivity_times_mean_free_path_1e-16_ohm_m2": 17.1, "lowest_plasma_frequency_eV": 2.85, "highest_plasma_frequency_eV": 4.8, "resistivity_times_mean_free_path_along_best_axis_1e-16_ohm_m2": 10.7, "resistivity_times_mean_free_path_along_worst_axis_1e-16_ohm_m2": 24.3}, "structure": {"cell": {"a": 4.168, "c": 9.801}, "sites": [["Sr", "2a", 0, 0, 0], ["Rh", "2c", 0, 0.5, 0.25], ["Pd", "2d", 0, 0.5, 0.75], ["P", "4e", 0, 0, 0.3849]], "relaxed_in": "r²SCAN", "starting_structure": "a calculated one from the Alexandria database"}, "ground_state": {"method": "r²SCAN", "program": "dft", "energy_above_hull_meV_per_atom": 119, "magnetic_order": "none"}, "notes_on_the_results": {"notes": ["The plasma frequency is 2.85 eV in the ab plane and 4.80 along c, with a root mean square of 3.62. On their own k-mesh, these sums have 0.66 states per eV and atom at the Fermi level.", "The resistivity times λ is 24.3 × 10⁻¹⁶ Ω m² in the ab plane and 10.7 along c, with a harmonic mean of 17.1."]}, "run_times": {"this_property": ["r²SCAN single point with band energies, 3 runs (5 atoms, 512 k-points): from 21 s (bands at 89 k-points) to 31 s (bands at 264 k-points) on 4 vCPUs, summing to 77 s.", "BoltzTraP2, band interpolation and Boltzmann transport, 2 runs (5 atoms, 4 bands): 5 s (89 irreducible k-points) and 7 s (264 irreducible k-points) on 4 vCPUs (Intel Xeon).", "Together these used 5.9 vCPU-minutes."]}}